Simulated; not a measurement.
{"material": "amorphous Ta₇₄Bi₁₄Ti₁₂ oxide", "family": "optical oxide films and glasses", "design": {"base": "Ta", "second": "Bi", "second_percent": 14, "third": "Ti", "third_percent": 12, "fourth": null, "fourth_percent": 0}, "nominal_atomic_percent": {"Bi": 4.24, "O": 69.7, "Ta": 22.42, "Ti": 3.64}, "method": "One cell of this glass, which learned potentials quenched from the melt and DFT then relaxed. One cell's values scatter about the glass's. Springs kept the hot anions from pairing. So fast a quench leaves more disorder than a real glass has, and the composition may really crystallise or unmix. VASP then calculated the cells in r²SCAN+rVV10 at one k-point, without spin. A cell counts as relaxed if no force is over 0.15 eV/Å. A learned potential proposes how the ions follow a strain or a field, and directions in which it slides are pinned. That can leave one cell's modulus a fifth too high. The moduli are Voigt's averages, an upper bound. Neighbours are counted within 1.32 times the cation's usual distance to its three nearest anions, and their means are over the cations. The mean bond length averages each kind of bond's median. The formation energy is from the elements' crystals and molecules, whose runs had their own cutoff and k-meshes, with no correction. The electrons' responses are plain r²SCAN's. The spectrum is of independent electrons on a finer mesh, with the empty bands raised by HSE06's shift. Tauc's line is fitted where α is 30,000 to 200,000 per cm, and no gap is given where it ends well below the cells' lowest transitions. The index is at 633 nm, from ε∞ in a finite field, with that spectrum's dispersion.", "check_against_measurements": {"summary": "Against measurements on dense films and bulk glasses of oxides and oxynitrides, this method's mean error, and its root-mean-square error in a change, were: density 1% low and 5% (45 cases); Young's modulus 18% low and 21% (29 cases); index 1% high and 3% (34 cases); dielectric constant κ 3% low and 37% (76 cases); Tauc gap 13% low and 23% (31 cases, and 1 with no value). Over amorphous materials of all sorts, they were 1% high and 2% for 50 bond lengths, and 1% high and 13% for 53 coordination numbers. No formation energy or thermal conductivity was compared.", "properties": {"density": {"bar": "met", "least_change_taken_as_resolved": "12%"}, "Young's modulus": {"bar": "missed, with an error in a change of 21% (23% among films), against a bar of 11% and 64% for predicting no change", "least_change_taken_as_resolved": "26%"}, "refractive index": {"bar": "missed, with an error in a change of 4.1% among films, against a bar of 3.5% and 19% for predicting no change", "least_change_taken_as_resolved": "7%"}, "dielectric constant κ": {"bar": "missed, with an error in a change of 37% (45% among films), against a bar of 15% and 90% for predicting no change", "least_change_taken_as_resolved": "57%"}, "Tauc gap": {"bar": "missed, with an error in a change of 23%, against a bar of 9% and 39% for predicting no change", "least_change_taken_as_resolved": "26%"}, "mean bond length": {"bar": "missed, with an error in a change of 2.7% among films, against a bar of 2% and 22% for predicting no change", "least_change_taken_as_resolved": "4%"}, "mean coordination number": {"bar": "missed, with an error in a change of 13% (15% among films), against a bar of 10% and 69% for predicting no change", "least_change_taken_as_resolved": "17%"}}}, "atoms_in_the_cell": {"Bi": 4, "O": 69, "Ta": 22, "Ti": 4}, "density_g_per_cm3": 6.995, "youngs_modulus_gpa": 64.555, "mean_coordination": 5.5, "mean_bond_length_angstrom": 1.995, "formation_energy_ev_per_atom": -2.883, "static_dielectric_constant": 17.461, "refractive_index": 2.1, "tauc_gap_ev": 4.394, "bulk_modulus_gpa": 49.324, "shear_modulus_gpa": 25.18, "electronic_dielectric_constant": 4.221, "hse06_gap_between_levels_at_gamma_ev": 4.524, "failures": [], "structure_from_the_learned_potential": {"cubic_cell_side_angstrom": 11.33, "positions_angstrom": {"Bi": [[2.712, 2.229, 5.269], [9.403, 9.165, 6.734], [5.31, 0.706, 3.282], [2.267, 4.97, 0.581]], "O": [[3.556, 2.995, 11.219], [10.772, 7.765, 6.032], [10.128, 8.243, 8.637], [0.542, 6.065, 1.261], [4.536, 8.793, 9.822], [0.911, 3.63, 10.789], [6.633, 2.054, 4.355], [10.344, 10.938, 1.405], [5.312, 9.413, 1.468], [7.062, 0.837, 7.032], [1.857, 9.128, 5.373], [8.104, 0.498, 2.554], [10.312, 8.391, 2.394], [6.669, 3.807, 7.561], [8.422, 6.473, 1.242], [1.298, 1.103, 0.618], [10.948, 10.671, 7.226], [9.041, 5.162, 7.047], [7.832, 7.439, 6.474], [9.216, 0.297, 4.674], [2.164, 10.862, 8.408], [7.01, 8.58, 10.41], [9.543, 4.844, 10.52], [8.998, 3.011, 5.617], [2.526, 6.416, 6.875], [11.128, 4.174, 8.353], [2.548, 2.044, 7.706], [0.991, 7.101, 3.738], [1.378, 9.907, 2.057], [3.792, 0.626, 1.365], [6.337, 9.585, 5.769], [0.081, 2.162, 6.514], [0.13, 10.36, 9.924], [6.152, 1.801, 1.35], [0.494, 1.731, 9.192], [8.953, 2.792, 2.57], [2.788, 7.854, 1.65], [3.848, 6.385, 9.704], [4.349, 7.799, 5.337], [9.68, 2.142, 11.247], [3.426, 1.024, 9.947], [9.011, 2.571, 8.659], [2.614, 4.307, 8.926], [7.52, 3.664, 0.462], [0.385, 8.526, 0.124], [1.538, 1.134, 3.461], [6.213, 5.716, 5.733], [0.906, 6.526, 9.75], [9.447, 6.31, 3.902], [3.398, 10.249, 3.395], [4.103, 9.635, 7.304], [3.889, 2.231, 3.362], [8.038, 9.295, 1.743], [1.99, 8.342, 8.39], [5.331, 11.032, 10.863], [6.198, 2.184, 9.879], [5.769, 7.091, 7.875], [6.733, 7.395, 3.542], [8.673, 9.04, 4.196], [0.126, 4.831, 5.495], [7.378, 5.906, 9.32], [4.484, 0.769, 5.574], [11.161, 10.315, 4.015], [5.193, 0.072, 8.476], [7.863, 0.151, 11.329], [1.835, 0.333, 5.78], [5.983, 6.139, 0.003], [2.661, 10.093, 11.136], [1.916, 3.618, 2.122]], "Ta": [[0.781, 7.741, 1.93], [6.853, 9.905, 0.337], [5.567, 7.21, 9.735], [4.871, 1.553, 11.258], [5.485, 10.997, 6.672], [3.434, 9.634, 1.584], [10.447, 3.794, 6.638], [7.226, 2.236, 8.308], [0.389, 8.416, 9.493], [7.303, 5.716, 7.335], [8.54, 7.55, 2.817], [8.44, 1.945, 4.192], [10.514, 3.365, 9.993], [2.931, 8.261, 6.53], [6.227, 7.585, 5.325], [0.861, 0.617, 7.498], [2.263, 2.554, 9.499], [3.737, 10.447, 9.35], [7.747, 5.38, 11.207], [8.185, 1.837, 1.03], [0.576, 10.726, 0.389], [9.458, 10.408, 3.107]], "Ti": [[11.026, 6.52, 4.833], [2.356, 6.115, 8.706], [1.576, 10.607, 4.138], [2.368, 1.893, 2.031]]}}, "structure_relaxed_by_dft": {"cubic_cell_side_angstrom": 11.321, "positions_angstrom": {"Bi": [[2.721, 2.242, 5.268], [9.358, 9.157, 6.699], [5.3, 0.675, 3.272], [2.253, 4.994, 0.56]], "O": [[3.577, 3.014, 11.22], [10.778, 7.768, 6.025], [10.097, 8.238, 8.635], [0.519, 6.066, 1.274], [4.543, 8.796, 9.819], [0.911, 3.626, 10.777], [6.621, 2.052, 4.348], [10.318, 10.949, 1.419], [5.308, 9.442, 1.493], [7.104, 0.796, 7.017], [1.856, 9.138, 5.365], [8.085, 0.467, 2.568], [10.301, 8.406, 2.403], [6.65, 3.771, 7.549], [8.434, 6.471, 1.218], [1.309, 1.117, 0.624], [10.907, 10.67, 7.192], [9.027, 5.138, 7.053], [7.834, 7.394, 6.447], [9.153, 0.232, 4.722], [2.159, 10.877, 8.411], [7.014, 8.561, 10.406], [9.521, 4.833, 10.483], [9.009, 2.997, 5.595], [2.518, 6.424, 6.875], [11.15, 4.175, 8.333], [2.549, 2.06, 7.705], [1.018, 7.143, 3.744], [1.375, 9.925, 2.061], [3.804, 0.617, 1.367], [6.337, 9.549, 5.773], [0.084, 2.168, 6.514], [0.101, 10.377, 9.907], [6.166, 1.767, 1.362], [0.493, 1.721, 9.189], [8.992, 2.736, 2.576], [2.771, 7.861, 1.603], [3.831, 6.412, 9.68], [4.337, 7.806, 5.328], [9.672, 2.126, 11.22], [3.426, 1.031, 9.968], [9.019, 2.567, 8.633], [2.628, 4.319, 8.958], [7.529, 3.65, 0.496], [0.371, 8.561, 0.138], [1.544, 1.165, 3.495], [6.159, 5.697, 5.736], [0.915, 6.536, 9.781], [9.463, 6.286, 3.898], [3.389, 10.271, 3.388], [4.11, 9.628, 7.316], [3.891, 2.232, 3.345], [8.031, 9.269, 1.753], [1.945, 8.37, 8.364], [5.33, 11.021, 10.829], [6.244, 2.17, 9.901], [5.776, 7.105, 7.853], [6.74, 7.35, 3.522], [8.673, 8.994, 4.226], [0.165, 4.839, 5.483], [7.336, 5.876, 9.308], [4.491, 0.762, 5.558], [11.151, 10.334, 4.01], [5.153, 0.151, 8.438], [7.868, 0.131, 0.007], [1.849, 0.329, 5.79], [5.962, 6.112, 0.002], [2.639, 10.101, 11.117], [1.931, 3.625, 2.125]], "Ta": [[0.787, 7.748, 1.93], [6.845, 9.894, 0.344], [5.569, 7.199, 9.727], [4.882, 1.57, 11.247], [5.502, 10.992, 6.66], [3.421, 9.654, 1.563], [10.445, 3.811, 6.618], [7.232, 2.204, 8.299], [0.367, 8.424, 9.49], [7.273, 5.687, 7.325], [8.548, 7.521, 2.813], [8.428, 1.9, 4.202], [10.502, 3.352, 9.966], [2.928, 8.268, 6.53], [6.219, 7.565, 5.308], [0.842, 0.613, 7.488], [2.263, 2.553, 9.497], [3.748, 10.451, 9.337], [7.74, 5.361, 11.2], [8.197, 1.824, 1.042], [0.557, 10.736, 0.388], [9.44, 10.38, 3.121]], "Ti": [[11.044, 6.525, 4.825], [2.335, 6.109, 8.701], [1.58, 10.612, 4.139], [2.372, 1.905, 2.043]]}}, "run_times": ["melt and quench on the learned potential PET-MAD-S 1.6 (with VASP's single points, to correct its pressure), 6 runs (96 to 102 atoms): 7,610 to 13,563 s each on 4 vCPUs (AMD EPYC).", "r²SCAN+rVV10 relaxation in VASP, 6 runs (96 to 102 atoms): 1,304 to 4,322 s each on 16 vCPUs (AMD EPYC).", "r²SCAN response to a field in VASP, 4 runs (99 to 102 atoms): 1,318 to 4,580 s each on 16 vCPUs (AMD EPYC, Intel Xeon).", "r²SCAN response to a field in VASP (again, by damped steps, as the Born charges had missed their sum rule), 3 runs (99 atoms): 2,343 to 7,143 s each on 16 vCPUs (AMD EPYC, Intel Xeon).", "r²SCAN+rVV10 force constants in VASP, 4 runs (99 to 102 atoms): 626 to 1,201 s each on 16 vCPUs (AMD EPYC).", "r²SCAN+rVV10 elastic constants in VASP, 6 runs (96 to 102 atoms): 932 to 1,418 s each on 16 vCPUs (AMD EPYC, Intel Xeon).", "HSE06 levels in VASP, 4 runs (99 to 102 atoms): 244 to 375 s each on 16 vCPUs (AMD EPYC).", "r²SCAN optical spectrum in VASP, 4 runs (99 to 102 atoms): 758 to 1,109 s each on 16 vCPUs (AMD EPYC)."]}